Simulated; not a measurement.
{"formula": "Ca2Ag3AuGa4", "space_group": "P-4m2", "property": "optical response and colour of a metal", "method": {"name": "r²SCAN", "program": "dft", "known_error": "In our tests on 21 metals, its reflectance near 633 nm missed the measured one by 4 percentage points in the median, but by 19 to 28 in copper, TiN and AuAl₂, and in an earlier test by 38 in VN."}, "notes": ["The spectrum is that of independent particles, without local fields or spin–orbit coupling. The free electrons' damping isn't calculated, but taken as 0.1 eV. The transitions between bands are smeared by 0.1 eV, and their lifetimes, which would smooth peaks and dips, are left out.", "A reflectance is a flat surface's at normal incidence, and the colour is that of its mirror reflection in daylight. They and ε are means over polarisations. The film is free-standing and has that mean ε, and the sunlight is AM1.5G. The sphere is far smaller than the wavelength, and a value for a range is a mean over photon energy.", "r²SCAN puts the filled d bands of Ag too high, so any transitions from them begin too low, in a true metal by some tenths of an eV.", "The lowest plasmon is taken as the first energy at which ε₁ rises through zero with an ε₂ under 2, or under 5 if that zero is sharp. The strongest peak of energy loss can lie far higher. Over 8 eV ε₁ often grazes zero, so the plasmon can be many eV wide, and another zero could have counted. Its energy hasn't been tested against measurement."], "values": {"unscreened_plasma_energy_of_free_electrons_eV": 5.84, "least_unscreened_plasma_energy_over_polarisations_eV": 4.24, "polarisation_of_plasmon_and_onset": "across c", "lowest_plasmon_eV": 11.28, "interband_onset_eV": null, "reflectance_percent": {"450 nm": 65, "550 nm": 76, "633 nm": 76, "650 nm": 76}, "permittivity_at_633_nm": {"ε1": -16, "ε2": 12}, "interband_ε2": {"0.5 eV": 101, "0.75 eV": 48, "1 eV": 27, "1.25 eV": 21, "1.5 eV": 20, "2 eV": 11, "3 eV": 4.1, "5 eV": 5.3}, "plasmonic_quality_−ε1/ε2_at_633_nm": 1.3, "colour_CIELAB": {"L*": 90, "a*": -3, "b*": 9, "C*": 9}, "sunlight_absorbed_by_an_opaque_piece_percent": 24, "daylight_through_a_10_nm_film_percent": 36, "width_of_hyperbolic_range_eV": 0.0, "absorption_of_a_small_sphere_in_water_um2_per_um3": {"400 to 700 nm": 31, "700 to 1350 nm": 3.4}, "mean_interband_ε2_from_800_to_2500_nm": 37}, "structure": {"cell": {"a": 4.309, "c": 11.016}, "sites": [["Ca", "2g", 0, 0.5, 0.2485], ["Ag", "1a", 0, 0, 0], ["Ag", "2g", 0, 0.5, 0.6384], ["Au", "1b", 0.5, 0.5, 0], ["Ga", "1c", 0.5, 0.5, 0.5], ["Ga", "1d", 0, 0, 0.5], ["Ga", "2g", 0, 0.5, 0.8681]], "relaxed_in": "r²SCAN", "starting_structure": "a calculated one from the Alexandria database"}, "ground_state": {"method": "r²SCAN", "program": "dft", "energy_above_hull_meV_per_atom": 85, "magnetic_order": "none"}, "notes_on_the_results": {"notes": ["The free electrons' plasma energy is 5.84 eV (6.5 across c and 4.2 along c). The plasmon is given for light polarised across c, where the crystal conducts best. With the transitions between bands, the lowest plasmon lies at 11.28 eV, where that polarisation's ε₁ rises through zero and ε₂, with the free electrons' part, is 0.99.", "Up to 8 eV, the mean ε₂ of the transitions between bands has a local peak of 7.0 at 3.8 eV. For light polarised across c, the ε₂ of the transitions between bands is already over 1 at 0.3 eV, the lowest energy that is looked at, so no onset is given. A clear window, in which it stays under 1 just above the plasmon, is looked for only where the plasmon lies under 5 eV.", "At 633 nm, depending on the polarisation, it reflects 78% across c and 73% along c, a contrast of 5 points.", "Between 0.5 and 5 eV, a small sphere of it in water absorbs with its most prominent peak at 3.04 eV, where its cross-section for each volume is 68 μm² per μm³ and ε is −4.2 + 4.3i for the polarisation that absorbs most. By 5 eV that cross-section has risen further, to 86. The sphere's plasmon needs ε₁ near −3.5 and a small ε₂.", "From 3.11 eV to 3.76 eV, ε₁ is negative for one polarisation and positive for another. But to count as hyperbolic it has to be larger in size than ε₂ in both, and no such range is 0.05 eV wide. Within that stretch it comes nearest at 3.52 eV, where ε is −1.9 + 5.0i across c and 1.7 + 7.6i along c."]}, "run_times": {"this_property": ["r²SCAN single point with independent-particle optics (10 atoms, 294 k-points, 147-point k-mesh for the optics, 147 bands, k·p interpolation between the k-points): 2.5 min on 4 vCPUs (Intel Xeon)."]}}